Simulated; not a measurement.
{"series": "The intrinsic stacking fault on (1 1 1) in zinc-blende ZnSe(1−x)S(x)", "what_changes": "the composition", "about": "These values are gathered from the members' own records, and the series may have further members that aren't given here. A pair of members is compared in the methods that have both. The methods disagree on it if two put it in opposite orders, each by more than any stated margin, and it's otherwise too close to tell if one is within that margin. Signs are counted likewise. A percentage is null where the mean size is within the margin. Agreement between methods doesn't show that they're right.", "quantities": [{"quantity": "the fault's energy, in mJ/m²", "methods_and_checks": ["r²SCAN relaxed a member in the DFT code, with plane waves and PAW, and any other functional is a single point on that structure, scaled to its own volume but for HSE06 and TASK. The changes from the pure host missed their check against six measured alloys, of Cu, Ag, Ni and Ge. All fell, as measured, but five fell too far, and the median error was 91% (19 mJ/m²). In Cu that can take the energy below zero, where the measured ones stay positive. The one semiconductor was GeSi, whose measured change is within its own error. Real alloys needn't be random."], "members": [{"member": "x = 0", "r2SCAN": 18.5, "HSE06": 13.1, "PBEsol": 18.9}, {"member": "x = 0.25", "note": "Its 3 quasirandom cells span 0.3 mJ/m².", "r2SCAN": 16.8, "HSE06": 11.0, "PBEsol": 17.0}, {"member": "x = 0.5", "note": "Its 3 quasirandom cells span 0.1 mJ/m².", "r2SCAN": 15.1, "HSE06": 9.0, "PBEsol": 15.2}, {"member": "x = 0.75", "note": "Its 3 quasirandom cells span 0.7 mJ/m².", "r2SCAN": 13.7, "HSE06": 7.3, "PBEsol": 13.9}], "agreement": {"margin": 3.0, "all methods": {"on_each_member's_sign": {"agree": 4, "disagree": 0}, "on_each_pair's_order": {"agree": 3, "disagree": 0, "too_close_to_tell": 3}}, "HSE06 against r2SCAN": {"on_each_member's_sign": {"agree": 4, "disagree": 0}, "on_each_pair's_order": {"agree": 3, "disagree": 0, "too_close_to_tell": 3}, "mean_difference": -5.92, "mean_absolute_difference_as_percent_of_the_mean_size": 37.0, "mean_absolute_difference_in_changes_between_members_as_percent_of_their_mean_size": null}, "PBEsol against r2SCAN": {"on_each_member's_sign": {"agree": 4, "disagree": 0}, "on_each_pair's_order": {"agree": 3, "disagree": 0, "too_close_to_tell": 3}, "mean_difference": 0.225, "mean_absolute_difference_as_percent_of_the_mean_size": 1.4, "mean_absolute_difference_in_changes_between_members_as_percent_of_their_mean_size": null}}}]}